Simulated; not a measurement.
{"formula": "RbNTeO3F4", "space_group": "P-1", "property": "Bader charges", "method": {"name": "r²SCAN, with Bader's analysis of the density", "program": "our DFT code", "known_error": "In our tests on over 100 crystals, our DFT code's and VASP's mean charges of an element differed by 0.01 e in the median, and by about 0.3 e at most, in perchlorates, where our DFT code's match a calculation with all the electrons."}, "notes": ["Sites are numbered by element in the order of the structure's list, and are given only where an element's atoms differ by 0.05 e or more.", "A Bader charge is not an oxidation state: in a salt it's usually smaller, and in an alloy it also counts how the atoms share the space.", "Our own script averages the atoms' charges, and gives any maximum of the density on a bond between two like atoms of a non-metal or metalloid to those atoms.", "The values leave out spin–orbit coupling.", "The remaining notes are on the crystal's structure and ground state.", "The gap in r²SCAN is typically 20 to 30% too narrow, by our tests."], "values": {"mean_charges_e": {"Rb": 0.94, "N": 0.9, "Te": 2.73, "O": -0.56, "F": -0.72}, "charges_of_unlike_sites_e": {"O1": -0.52, "O2": -0.54, "O3": -0.62, "O4": -0.52, "O5": -0.62, "O6": -0.53}, "mean_basin_volumes_Å3": {"Rb": 26.5, "N": 5.6, "Te": 15.5, "O": 15.9, "F": 16.1}}, "structure": {"cell": {"a": 8.92, "b": 9.091, "c": 9.457, "alpha": 76.5, "beta": 74.16, "gamma": 61.74}, "sites": [["Rb", "2i", 0.091, 0.141, 0.1409], ["Rb", "2i", 0.391, 0.3454, 0.7548], ["N", "2i", 0.1541, 0.5265, 0.149], ["N", "2i", 0.313, 0.0006, 0.5045], ["Te", "2i", 0.1191, 0.6706, 0.4233], ["Te", "2i", 0.3974, 0.8303, 0.812], ["O", "2i", 0.0398, 0.672, 0.1377], ["O", "2i", 0.1835, 0.4202, 0.0723], ["O", "2i", 0.2312, 0.0214, 0.6407], ["O", "2i", 0.2492, 0.1118, 0.4066], ["O", "2i", 0.25, 0.4817, 0.2476], ["O", "2i", 0.4495, 0.8723, 0.4812], ["F", "2i", 0.0982, 0.5035, 0.598], ["F", "2i", 0.1099, 0.7943, 0.5667], ["F", "2i", 0.1663, 0.9364, 0.9141], ["F", "2i", 0.2204, 0.8127, 0.2843], ["F", "2i", 0.3103, 0.6717, 0.8012], ["F", "2i", 0.3535, 0.54, 0.4428], ["F", "2i", 0.4013, 0.0202, 0.8792], ["F", "2i", 0.4404, 0.7108, 0.0025]], "relaxed_in": "r²SCAN", "starting_structure": "a calculated one from the Materials Project"}, "ground_state": {"method": "r²SCAN", "program": "our DFT code", "energy_above_hull_meV_per_atom": 0, "magnetic_order": "none"}, "notes_on_the_results": {"notes": ["The remaining notes are on the crystal's structure and ground state.", "The crystal's relaxation began in space group P1 with 40 atoms in the primitive cell, and ended within 0.03 Å of the higher symmetry of space group P-1."]}, "run_times": {"this_property": ["Our DFT code, r²SCAN single point with Bader charges (40 atoms, 72 k-points): 59 s on 16 vCPUs (AMD EPYC)."]}}